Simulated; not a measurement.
{"formula": "Mg3VRh4", "space_group": "P4/mmm", "property": "plasma frequency and Fermi velocity", "method": {"name": "r²SCAN", "program": "The DFT code and BoltzTraP2 26.3.1", "known_error": "In our tests on 28 metals, its plasma frequencies missed the measured ones by 13% in the median and were mostly too high, most of all in the magnets Fe and FeSn, at 1.7 and 2.6 times the measured."}, "notes": ["BoltzTraP2 interpolated the bands from 638 irreducible k-points. The sums over the Fermi surface are at 300 K, without spin–orbit coupling. The plasma frequency is Drude's, unscreened. All electrons are taken to have one mean free path λ, which isn't calculated. Correlations that make electrons heavier are left out.", "These are the figures of the magnetic order that is given, and can change much with that order.", "The remaining notes are on the crystal's structure and ground state.", "r²SCAN can give a metal moments that are too large, or that the real one lacks, and can choose the wrong order."], "caution": "The crystal's structure or ground state is in some doubt; see the notes after the results.", "structure": {"cell": {"a": 3.052, "c": 12.381}, "sites": [["Mg", "1a", 0, 0, 0], ["Mg", "2g", 0, 0, 0.2477], ["V", "1b", 0, 0, 0.5], ["Rh", "2h", 0.5, 0.5, 0.126], ["Rh", "2h", 0.5, 0.5, 0.3854]], "relaxed_in": "r²SCAN", "starting_structure": "a calculated one from the Alexandria database"}, "values": {"plasma_frequency_eV": 3.68, "rms_fermi_velocity_1e5_m_per_s": 3.81, "resistivity_times_mean_free_path_1e-16_ohm_m2": 15.9, "lowest_plasma_frequency_eV": 2.1, "highest_plasma_frequency_eV": 4.25, "resistivity_times_mean_free_path_along_best_axis_1e-16_ohm_m2": 11.9, "resistivity_times_mean_free_path_along_worst_axis_1e-16_ohm_m2": 49.4}, "ground_state": {"method": "r²SCAN", "program": "dft", "energy_above_hull_meV_per_atom": 40, "magnetic_order": "antiferromagnetic", "kind_of_order_is_decided_in_this_method": false}, "notes_on_the_results": {"notes": ["The plasma frequency is 4.25 eV in the ab plane and 2.10 along c, with a root mean square of 3.68. On their own k-mesh, these sums have 0.51 states per eV and atom at the Fermi level.", "The resistivity times λ is 11.9 × 10⁻¹⁶ Ω m² in the ab plane and 49.4 along c, with a harmonic mean of 15.9.", "The remaining notes are on the crystal's structure and ground state.", "Another structure of this formula, one built by analogy with a form of ThMg₃Rh₄, in space group R-3m, lies 36 meV per atom below the crystal.", "The magnetic order is undecided, since the lowest states are too close to rank with confidence."]}, "run_times": {"this_property": ["r²SCAN single point with band energies, 8 runs (16 atoms, 392 k-points, spin-polarised): from 19 s (bands at 55 k-points) to 51 s (bands at 320 k-points) on 16 vCPUs, summing to 5.3 min.", "BoltzTraP2, band interpolation and Boltzmann transport, 4 runs (16 atoms, 34 bands): from 9 s (55 irreducible k-points) to 16 s (638 irreducible k-points) on 4 vCPUs (Intel Xeon), summing to 45 s.", "Together these used 88 vCPU-minutes."]}}